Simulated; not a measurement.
{"formula": "AgReF6", "space_group": "R-3", "property": "relaxed structure and formation energy", "method": {"name": "r²SCAN", "program": "dft", "known_error": "On oxides and halides in our tests, it missed measured formation enthalpies by 0.07 eV per atom and volumes by 1% on average. Its competing phases and elements may have used any of our builds. Put on one zero, their energies agreed within 0.13 meV per atom in nine of ten, but about one magnetic run in fifty ended in another state."}, "notes": ["The values with spin–orbit coupling rest on a further run, with no atom moved and the spins started along c. All the others leave it out.", "The hull is built from a list of measured and predicted phases of these elements, in the same method. Most of those were relaxed by a learned potential and then loosely by DFT, which in a few left the potential's cell as it was.", "In our tests the cohesive energies of 22 transition metals missed by 0.4 eV per atom on average, and a compound carries its elements' errors in proportion.", "The formation energy is relative to fcc Ag, hcp Re and F₂ molecules.", "Our list of phases has no other structure of this formula, so none was compared.", "The magnetic orders were compared without spin–orbit coupling, which is strong on Re, and can change which is lowest.", "r²SCAN can choose the wrong magnetic order, or give one to a crystal that really has none."], "caution": "Some of these results are doubtful; see the notes after them.", "values": {"formation_energy_eV_per_atom": -2.086, "energy_above_hull_meV_per_atom": 0, "cohesive_energy_eV_per_atom": 4.05, "band_gap_eV": 0.21, "gap_is_direct": false, "least_direct_gap_eV": 0.35, "density_g_per_cm3": 5.49, "volume_Å3_per_atom": 15.42, "magnetic_order": "ferromagnetic", "kind_of_order_is_decided_in_this_method": false, "net_moment_μB_per_formula_unit": 2.0, "formation_energy_with_spin_orbit_eV_per_atom": -2.082, "band_gap_with_spin_orbit_eV": 0.22, "dimensions_of_bonding": 3, "is_polar": false, "nearest_neighbours_Å": {"Re–F": 1.9, "Ag–F": 2.43}, "neighbours": {"Ag": "6 F at 2.43 Å [AgF₆ octahedron, angles 86 to 94°]", "Re": "6 F at 1.90 Å [ReF₆ octahedron]", "F": "1 Re at 1.90 Å and 1 Ag at 2.43 Å (Re–F–Ag 134°)"}, "shortest_distances_of_other_pairs_Å": {"Ag–Re": 3.99}, "lowest_mixture_of_other_formulas": [{"formula": "Ag2ReF8", "space_group": "Pnma", "share_of_atoms": 0.688, "formation_energy_eV_per_atom": -1.968, "structure_is_by_analogy": true}, {"formula": "ReF4", "space_group": "P-1", "share_of_atoms": 0.312, "formation_energy_eV_per_atom": -2.279, "structure_is_from": "our own calculations"}], "energy_above_that_mixture_meV_per_atom": -21}, "structure": {"cell": {"a": 5.222, "c": 15.674}, "sites": [["Ag", "3a", 0, 0, 0], ["Re", "3b", 0, 0, 0.5], ["F", "18f", 0.0172, 0.3023, 0.4289]], "relaxed_in": "r²SCAN", "before_relaxation": {"source": "a calculated one, made by putting other elements into a structure from the Materials Project or the Crystallography Open Database and relaxing it with the learned potential PET-OMat", "space_group": "R-3", "cell": {"a": 5.559, "c": 15.046}, "sites": [["Ag", "3a", 0, 0, 0], ["Re", "3b", 0, 0, 0.5], ["F", "18f", 0.0037, 0.2836, 0.4261]]}}, "notes_on_the_results": {"notes": ["DFT reaches this structure both by itself and after a learned potential has taken the relaxation's first steps. No distortion of lower symmetry was looked for, except any that an order of spins or orbitals brings, so the crystal may be unstable against one.", "Through its 6 F, Ag shares corners with 6 Re. Through its 6 F, Re shares corners with 6 Ag.", "The relaxed crystal is itself among the listed phases, one from our own calculations.", "The magnetic order is undecided, since the lowest states are too close to rank with confidence.", "A distortion to a lower symmetry strains the crystal by up to 2.5% and shifts atoms by up to 0.06 Å, which is averaged out in the structure that is given. Before that averaging, Re has 6 F (4 at 1.88 and 2 at 1.93 Å).", "The band gap is indirect, from Γ to the zone-boundary point k = (0.5, 0, 0.5). Both edges of the gap belong to the majority spin. The least direct gap within one spin lies at a point near k = (0.06, 0.14, 0.28). Here k is in the reciprocal axes of the conventional cell.", "Without a U, the gap in r²SCAN of a compound with moments on an open d shell can be several times too narrow."]}, "run_times": {"relaxation_and_ground_state": ["r²SCAN single point, 27 runs: from 2 s (8 atoms, 100 k-points, light settings) to 68 s (16 atoms, 168 k-points, spin-polarised) on 4 vCPUs, summing to 7.7 min.", "r²SCAN single point, 12 runs (spin-polarised): from 5 s (8 atoms, 180 k-points, light settings) to 30 s (32 atoms, 50 k-points, light settings) on 16 vCPUs (AMD EPYC), summing to 2.4 min.", "r²SCAN relaxation, 2 runs (8 atoms, spin-polarised): 17 s (7×7×7 k-mesh, 6 steps) and 24 s (196 k-points, 7 steps) on 4 vCPUs (Intel Xeon).", "r²SCAN relaxation, 6 runs (spin-polarised): from 8 s (8 atoms, 5×5×5 k-mesh, 7 steps) to 1.9 min (8 atoms, 7×7×7 k-mesh, 22 steps) on 16 vCPUs, summing to 4.2 min.", "r²SCAN single point with band energies (8 atoms, 336 k-points, bands at 545 k-points, spin-polarised): 23 s on 16 vCPUs (AMD EPYC).", "r²SCAN single point with band energies, 2 runs (8 atoms, spin-polarised): 18 s (100 k-points, bands at 17 k-points) and 23 s (336 k-points, bands at 67 k-points) on 4 vCPUs.", "r²SCAN+SOC single point with band energies (8 atoms, 100 k-points, bands at 17 k-points): 2.7 min on 4 vCPUs (Intel Xeon 6975P-C).", "Together these used 2.6 vCPU-hours."]}}